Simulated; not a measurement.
{"formula": "Pb4EuSb3O13", "space_group": "Cm", "property": "relaxed structure and formation energy", "method": {"name": "r²SCAN", "program": "dft", "known_error": "On oxides and halides in our tests, it missed measured formation enthalpies by 0.07 eV per atom and volumes by 1% on average. Its competing phases and elements may have used any of our builds. Put on one zero, their energies agreed within 0.13 meV per atom in nine of ten, but about one magnetic run in fifty ended in another state."}, "notes": ["A learned potential took the relaxation's first steps, and DFT finished it. No distortion of lower symmetry was looked for, except any that an order of spins or orbitals brings, so the crystal may be unstable against one.", "The values with spin–orbit coupling rest on a further run, with no atom moved and the spins started along c. All the others leave it out. In our tests on four compounds of Pb, formation energies lay 0.12 eV per atom below measured enthalpies on average without the coupling, and 0.03 below with it.", "The hull is built from a list of measured and predicted phases of these elements, in the same method. Most of those were relaxed by a learned potential and then loosely by DFT, which in a few left the potential's cell as it was.", "Without spin–orbit coupling, which lowers free atoms of Tl, Pb, Bi and Po, the cohesive energy is too high.", "A label such as Pb1 counts that element's sites, in the structure's order.", "r²SCAN puts Eu's filled 4f levels too high, which narrows the gap of a compound of divalent Eu or closes it, and its volume can be 5% too small. It also binds trivalent Eu too weakly, by about 0.6 eV for each Eu atom beyond its usual error, in our test against measurement.", "Beside the open 4f shell of trivalent Ce, Eu or Yb, the gap in r²SCAN usually opens at the 4f levels, and was 4 to 8 times too narrow in our tests on five oxides.", "r²SCAN can choose the wrong magnetic order, or give one to a crystal that really has none."], "caution": "Some of these results are doubtful; see the notes after them.", "structure": {"cell": {"a": 13.098, "b": 7.596, "c": 7.658, "beta": 125.01}, "sites": [["Pb", "2a", 0, 0, 0], ["Pb", "2a", 0.0162, 0, 0.5152], ["Pb", "4b", 0.256, 0.2547, 0.4794], ["Eu", "2a", 0.5079, 0, 0.499], ["Sb", "2a", 0.5061, 0, 0.9975], ["Sb", "4b", 0.2556, 0.2505, 0.9984], ["O", "2a", 0.1954, 0, 0.9585], ["O", "2a", 0.4252, 0, 0.6914], ["O", "2a", 0.5956, 0, 0.3104], ["O", "2a", 0.8141, 0, 0.0275], ["O", "2a", 0.8867, 0, 0.6356], ["O", "4b", 0.1229, 0.3051, 0.0445], ["O", "4b", 0.1404, 0.2748, 0.6912], ["O", "4b", 0.3677, 0.2276, 0.3099], ["O", "4b", 0.3929, 0.1964, 0.9626]], "relaxed_in": "r²SCAN", "before_relaxation": {"source": "a guess, made by putting other elements into another crystal's structure, and relaxing or resizing it with learned potentials", "space_group": "R3m", "cell": {"a": 7.586, "c": 18.726}, "sites": [["Pb", "3a", 0, 0, 0], ["Pb", "9b", 0.1649, 0.8351, 0.8295], ["Eu", "3a", 0, 0, 0.5002], ["Sb", "9b", 0.167, 0.833, 0.3335], ["O", "3a", 0, 0, 0.8779], ["O", "9b", 0.1311, 0.8689, 0.6807], ["O", "9b", 0.1533, 0.8467, 0.4383], ["O", "9b", 0.1858, 0.8142, 0.2306], ["O", "9b", 0.2023, 0.7977, 0.9892]]}}, "values": {"formation_energy_eV_per_atom": -1.71, "energy_above_hull_meV_per_atom": 0, "cohesive_energy_eV_per_atom": 4.47, "band_gap_eV": 0.73, "gap_is_direct": false, "least_direct_gap_eV": 0.77, "density_g_per_cm3": 8.27, "volume_Å3_per_atom": 14.86, "magnetic_order": "ferromagnetic", "kind_of_order_is_decided_in_this_method": false, "net_moment_μB_per_formula_unit": 6.0, "formation_energy_with_spin_orbit_eV_per_atom": -1.648, "band_gap_with_spin_orbit_eV": 0.71, "dimensions_of_bonding": 3, "is_polar": true, "nearest_neighbours_Å": {"Sb–O": 1.94, "Eu–O": 2.27, "Pb–O": 2.29}, "neighbours": {"Pb1": "7 O at 2.29 to 2.75 Å", "Pb2 and Pb3": "6 O at 2.34 to 2.81 Å [1 more O at 3.08 to 3.10 Å]", "Eu": "6 O at 2.27 to 2.33 Å [EuO₆ octahedron, angles 83 to 98°]", "Sb1 and Sb2": "6 O at 1.94 to 2.01 Å [SbO₆ octahedron, angles 84 to 96°]", "O1 and O6": "2 Sb at 2.01 Å (140 to 142° apart) and 2 Pb at 2.73 to 2.81 Å", "O2, O3, O7 and O8": "1 Sb at 1.94 to 1.97 Å, 1 Eu at 2.27 to 2.33 Å and 2 Pb at 2.46 to 2.79 Å", "O4 and O9": "2 Sb at 2.01 Å (141° apart) and 1 Pb at 2.56 to 2.63 Å", "O5": "4 Pb (1 at 2.29, 2 at 2.34 and 1 at 2.35 Å)"}, "shortest_distances_of_other_pairs_Å": {"Pb–Sb": 3.68, "Pb–Pb": 3.73, "Pb–Eu": 3.75, "Sb–Sb": 3.78, "Eu–Sb": 3.81}, "lowest_mixture_of_other_formulas": [{"formula": "Pb14Sb10O39", "space_group": "Amm2", "share_of_atoms": 0.66, "formation_energy_eV_per_atom": -1.483, "structure_is_by_analogy": true}, {"formula": "Eu5Sb3O14", "space_group": "R-3m", "share_of_atoms": 0.209, "formation_energy_eV_per_atom": -2.626, "structure_is_by_analogy": true}, {"formula": "Pb6Sb2O13", "space_group": "Imm2", "share_of_atoms": 0.1, "formation_energy_eV_per_atom": -1.35, "structure_is_by_analogy": true}, {"formula": "PbO", "space_group": "P4/nmm", "share_of_atoms": 0.03, "formation_energy_eV_per_atom": -1.248, "structure_is_from": "the Materials Project"}], "energy_above_that_mixture_meV_per_atom": -7}, "notes_on_the_results": {"notes": ["The crystal's relaxation began in space group R3m with 21 atoms in the primitive cell, and didn't keep that symmetry.", "Through its 7 O, Pb1 shares edges with 1 Pb and 6 Sb, and corners with 4 Pb. Through its 6 O, Pb2 shares edges with 3 Pb, 2 Eu and 2 Sb, and corners with 2 Pb (Pb–O–Pb 92°) and 2 Sb. Through its 6 O, Pb3 shares edges with 2 Pb, 2 Eu and 2 Sb, and corners with 4 Pb (Pb–O–Pb 87 to 113°) and 2 Sb. Through its 6 O, Eu shares edges with 6 Pb, and corners with 6 Sb. Through its 6 O, each Sb shares edges with 4 Pb, and corners with 2 Pb, 2 Eu and 4 Sb (Sb–O–Sb 140 to 142°).", "The formation energy is relative to fcc Pb, distorted bcc Eu (antiferromagnetic in r²SCAN), rhombohedral Sb and O₂ molecules.", "Another structure of this formula, one built by analogy with a form of Pb₄ScSb₃O₁₃, in space group R3m, is level with the crystal, and has nearly the same volume.", "Its Eu has a moment of about 6 μB, which marks it as trivalent, or nearly so. The real trivalent ion has no moment in its ground state, since its orbital moment, which is left out here, cancels its spin. r²SCAN also puts its one empty majority-spin 4f level at or just above the Fermi level, which closes any real gap or makes it far too narrow.", "The magnetic order is undecided, since the lowest states are too close to rank with confidence. The spins lie 7.6 Å or more apart and hardly couple, so they would be paramagnetic at all but the lowest temperatures.", "The starting structure's symmetry leaves electrons in a partly filled degenerate level, so strains that split it were tried too, and led to this state.", "Spin–orbit coupling, which the search of orders leaves out, splits an f shell's levels by itself, so the real crystal may gain nothing by distorting.", "The band gap is indirect, from the zone-boundary point k = (1, 0, 0) to Γ. Both edges of the gap belong to the majority spin. The least direct gap within one spin lies at a point near k = (0.92, 0, −0.17). Here k is in the reciprocal axes of the conventional cell.", "Spin–orbit coupling changes the gap by at most a third, and on average narrows the direct gaps by under a third of the least one, so the bands are taken not to be inverted by it."]}, "run_times": {"relaxation_and_ground_state": ["The learned potential PET-OMat, first guess at the structure, which DFT may not use (21 atoms): 14 s on 4 vCPUs (Intel Xeon).", "r²SCAN single point, 2 runs (21 atoms, spin-polarised): 86 s (3×3×3 k-mesh) and 86 s (4×4×4 k-mesh, light settings) on 4 vCPUs (Intel Xeon).", "r²SCAN single point, 5 runs (spin-polarised): from 32 s (21 atoms, 98 k-points, light settings) to 2.1 min (21 atoms, 7×7×7 k-mesh) on 16 vCPUs (Intel Xeon), summing to 5.0 min.", "r²SCAN relaxation (21 atoms, 5×5×5 k-mesh, spin-polarised, 6 steps): 3.3 min on 16 vCPUs (Intel Xeon).", "r²SCAN single point, 12 runs (spin-polarised): from 17 s (21 atoms, 4×4×4 k-mesh, light settings) to 84 s (42 atoms, 64 k-points) on 16 vCPUs, summing to 8.7 min.", "r²SCAN relaxation, 2 runs (spin-polarised): 75 s (21 atoms, 4×4×4 k-mesh, 10 steps) and 2.5 min (42 atoms, 32 k-points, 7 steps) on 16 vCPUs (Intel Xeon).", "r²SCAN single point with band energies, 3 runs (21 atoms, spin-polarised): from 18 s (48 k-points, bands at 17 k-points) to 93 s (5×5×5 k-mesh, bands at 136 k-points) on 16 vCPUs, summing to 3.4 min.", "r²SCAN+SOC single point with band energies, 2 runs (21 atoms, 48 k-points): 87 s (with a search for the band edges over many further k-points) and 2.1 min (bands at 17 k-points) on 16 vCPUs (Intel Xeon).", "Together these used 7.6 vCPU-hours."]}}